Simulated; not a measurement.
{"formula": "Ba2Sr2In3", "space_group": "R-3m", "property": "magnetic ground state among collinear orders", "method": {"name": "r²SCAN", "program": "dft", "known_error": "On metals with no moment on V to Ni or in an f shell in our tests, it told rightly whether a magnet has a net moment or is an antiferromagnet in 4 of 7, gave moments to 7 of 18 that have no magnetic order, and made weak magnets' moments several times too large. Its competing phases and elements may have used any of our builds. Put on one zero, their energies agreed within 0.13 meV per atom in nine of ten, but about one magnetic run in fifty ended in another state."}, "notes": ["The moments are spins alone, and a site's is that within a sphere whose radius is about 0.4 of its atom's shortest bond.", "A label such as In1 counts that element's sites, in the structure's order."], "caution": "Some of these results are doubtful; see the notes after them.", "structure": {"cell": {"a": 5.802, "c": 29.411}, "sites": [["Ba", "6c", 0, 0, 0.1244], ["Sr", "6c", 0, 0, 0.373], ["In", "3a", 0, 0, 0], ["In", "6c", 0, 0, 0.2549]], "relaxed_in": "r²SCAN", "starting_structure": "a calculated one from the Alexandria database"}, "values": {"magnetic_order": "ferrimagnetic", "kind_of_order_is_decided_in_this_method": true, "net_moment_μB_per_formula_unit": 0.98, "magnetisation_T": 0.04, "site_moments_μB": {"Ba": 0.04, "Sr": 0.03, "In1": -0.19, "In2": 0.3}, "spin_polarisation_at_fermi_level_percent": -85, "list_of_orders": [{"order": "the ground state's order (spins opposed in all of the In1–In2 pairs at 4.07 Å and none of the In2–In2 pairs at 6.16 Å)", "energy_meV_per_magnetic_atom": -11.0}, {"order": "spins opposed in all of the In1–In2 pairs at 4.07 Å and all of the In2–In2 pairs at 6.16 Å (0.2 μB on only 2/3 of the In)", "energy_meV_per_magnetic_atom": -6.8}, {"order": "no moments", "energy_meV_per_magnetic_atom": 0}]}, "ground_state": {"method": "r²SCAN", "program": "dft", "energy_above_hull_meV_per_atom": 49}, "notes_on_the_results": {"notes": ["By their coarse meshes of k-points, the list's energies can be several meV off.", "The polarisation is averaged over about 0.1 eV, and is negative since it favours the minority spin.", "Spins are opposed in all of the In1–In2 pairs at 4.07 Å and in none of the In2–In2 pairs at 5.70 Å. Only some starts reach its moments, and DFT often gives such a metal moments that the real one lacks, so this one's may not be real.", "This is the lowest state found from ten collinear starts. The list's distances and energies, per In, are from rougher runs with fewer k-points, on the structure relaxed from parallel spins. With the two compared states relaxed and with the full k-points, this state lies 14.9 meV per In below the state without moments.", "The majority spin has a gap of 0.16 eV, with the Fermi level within 0.05 eV of its lower edge."]}}